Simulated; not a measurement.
{"formula": "Bi2MgO4", "space_group": "C2/m", "property": "point defect", "of": {"defect": "Ni on Mg's site"}, "method": {"name": "HSE06 supercell at one k-point, with the atoms held where r²SCAN left them after a search in PBEsol, and corrected for its size", "program": "VASP 6.6.1, with our DFT code for the band gap and the permittivities, and pydefect 0.10.1 for the correction", "known_error": "Twelve levels of V to Ni in five semiconductors, none an oxide or halide, lay 0.2 eV too near the valence band on average and up to 0.75."}, "notes": ["Charges from +2 to −4 were calculated, in a supercell of 56 atoms whose images lie 9.5 Å apart. There, at one mean-value k-point, away from Γ, VASP relaxed 37 defect structures with PBEsol, and then, with r²SCAN, the best at each charge that the defect held. A relaxation stops, often at its first step in the second functional, once it is predicted to gain under 4 meV more in the first or 8 meV in the second, and that gain is counted. One that runs out of steps may have up to 50 meV left. The size correction (after Kumagai and Oba) uses a static permittivity of 8 to 42 by axis.", "Where Ni has a partly filled d or f shell, its levels are less sure, since its structures and spins come from semilocal functionals, and a hybrid too can misplace such a shell.", "An electron that might trap itself beside it wasn't sought. Only the nearest neighbours are listed, so longer bonds may be left out.", "In such a compound of Bi, HSE06's gap may be too wide as well as too narrow, and the levels' depths err with it."], "caution": "The crystal's structure or ground state is in some doubt; see the notes after the results.", "values": {"host_band_gap_eV": 3.23, "stable_charges": [2, 1, 0], "transition_levels": [{"charges": "+2/+1", "above_valence_band_eV": 0.38, "below_conduction_band_eV": 2.84}, {"charges": "+1/0", "above_valence_band_eV": 0.73, "below_conduction_band_eV": 2.5}]}, "structure": {"cell": {"a": 10.306, "b": 3.365, "c": 6.701, "beta": 115.17}, "sites": [["Bi", "4i", 0.2051, 0, 0.2265], ["Mg", "2c", 0, 0, 0.5], ["O", "4i", 0.1679, 0, 0.8056], ["O", "4i", 0.3779, 0, 0.5502]], "relaxed_in": "r²SCAN", "starting_structure": "a calculated one from the Materials Project"}, "ground_state": {"method": "r²SCAN", "program": "our DFT code", "energy_above_hull_meV_per_atom": 49, "magnetic_order": "none"}, "notes_on_the_results": {"notes": ["VASP then ran HSE06 on four of the defect's structures and on the perfect cell, with the atoms held. Those are the states that were stable in r²SCAN or might become so, with any other spin that lay lowest in PBEsol but that neither of the two could hold, and the hybrid hasn't tested any other charge. The valence-band top is the perfect cell's highest level, moved by r²SCAN's step from its k-point to the true top, and the gap of 3.2 eV is HSE06's by our DFT code. These values leave out spin–orbit coupling, which narrows the ground state's gap by 0.08 eV.", "As the Fermi level rises through the gap, the defect's charge goes from +2 to +1, then 0. (+2/+1) lies 0.38 eV above the valence-band top and 2.84 eV below the conduction-band bottom. (+1/0) lies 0.73 eV above the valence-band top and 2.50 eV below the conduction-band bottom. No negative state was found to be stable in the gap.", "Counting from the valence-band top, the study from r²SCAN's energies, in the same gap, has (+2/+1) at 0.93 eV; (+1/0) at 1.22 eV.", "At a charge of 0, with two unpaired electrons and 86% of the atoms' spin on one Ni, it has 6 O at 2.01 to 2.20 Å, where Mg had 6 O at 2.04 to 2.21 Å. At a charge of +1, with one unpaired electron and 76% of the atoms' spin on one Ni, it has 6 O at 1.88 to 2.26 Å, where Mg had 6 O at 2.04 to 2.21 Å. At a charge of +2, it has 6 O at 1.88 to 1.95 Å, where Mg had 6 O at 2.04 to 2.21 Å.", "The remaining notes are on the crystal's structure and ground state.", "The crystal's relaxation began in space group C2/m with 14 atoms in the primitive cell, and ended within 0.03 Å of a smaller cell in that group.", "Another structure of this formula, one built by analogy with a form of MgSb₂O₄, in space group P4_2/mbc, lies 39 meV per atom below the crystal.", "Without spin–orbit coupling, a wide gap in r²SCAN of an oxide of Bi is typically within about 10% of the measured edge of absorption."]}, "run_times": {"this_property": ["Our DFT code, r²SCAN single point, 2 runs (7 atoms): 7 s (108 k-points) and 19 s (450 k-points) on 4 vCPUs.", "Our DFT code, HSE06 single point with band energies (7 atoms, 108 k-points, bands at 3 k-points): 45 s on 16 vCPUs (Intel Xeon).", "Our DFT code, r²SCAN single point with band energies (7 atoms, 225 k-points, bands at 4 k-points): 9 s on 4 vCPUs (Intel Xeon Platinum 8488C).", "Our DFT code, r²SCAN DFPT Γ-point phonons, permittivity and Born charges with their ground state (7 atoms, 108 k-points, further k-points of its own for the field's response): 13 s on 16 vCPUs (AMD EPYC).", "pydefect, finite-size charge corrections, 42 runs: 2 to 3 s each on 4 vCPUs, summing to 1.7 min.", "Its runs, timed or not, include those on the perfect crystal, and the semilocal search for the defect's structures."]}}